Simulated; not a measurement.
{"formula": "Rb2LiVF6", "space_group": "Fm-3m", "property": "Bader charges", "method": {"name": "r²SCAN+U (U = 1 eV on V), with Bader's analysis of the density", "program": "our DFT code", "known_error": "In our tests on over 100 crystals, our DFT code's and VASP's mean charges of an element differed by 0.01 e in the median, and by about 0.3 e at most, in perchlorates, where our DFT code's match a calculation with all the electrons."}, "notes": ["A Bader charge is not an oxidation state: in a salt it's usually smaller, and in an alloy it also counts how the atoms share the space.", "Our own script averages the atoms' charges, and gives any maximum of the density on a bond between two like atoms of a non-metal or metalloid to those atoms.", "The remaining notes are on the crystal's structure and ground state.", "In our tests on five chlorides and bromides, the gap in r²SCAN with a U was up to 1.5 eV too narrow. We have tested no fluoride, whose gap may be several eV too narrow.", "r²SCAN+U can choose the wrong magnetic order, or give one to a crystal that really has none."], "caution": "The crystal's structure or ground state is in some doubt; see the notes after the results.", "structure": {"cell": {"a": 8.202}, "sites": [["Rb", "8c", 0.25, 0.25, 0.25], ["Li", "4a", 0, 0, 0], ["V", "4b", 0.5, 0.5, 0.5], ["F", "24e", 0.2612, 0, 0]], "relaxed_in": "r²SCAN+U (U = 1 eV on V)", "starting_structure": "a calculated one from the Materials Project"}, "values": {"mean_charges_e": {"Rb": 0.9, "Li": 0.93, "V": 2.1, "F": -0.81}, "mean_basin_volumes_Å3": {"Rb": 21.6, "Li": 3.4, "V": 7.7, "F": 14.0}}, "ground_state": {"method": "r²SCAN+U", "program": "our DFT code", "energy_above_hull_meV_per_atom": 0, "magnetic_order": "ferromagnetic", "kind_of_order_is_decided_in_this_method": false}, "notes_on_the_results": {"notes": ["The remaining notes are on the crystal's structure and ground state.", "The magnetic order is undecided, since the lowest states are too close to rank with confidence.", "The gap depends on the order: in r²SCAN+U and on the same k-points, another state, with opposed spins and no net moment, has a gap that is 0.08 eV wider."]}, "run_times": {"this_property": ["Our DFT code, r²SCAN+U single point with Bader charges (10 atoms, 400 k-points, spin-polarised): 65 s on 4 vCPUs (Intel Xeon)."]}}